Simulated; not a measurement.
{"material": "amorphous Hf₅₈Nb₂₀Y₁₂La₁₀ oxide", "family": "amorphous high-κ oxides", "design": {"base": "Hf", "second": "Nb", "second_percent": 20, "third": "Y", "third_percent": 12, "fourth": "La", "fourth_percent": 10, "nitrogen": 0}, "nominal_atomic_percent": {"Hf": 19.4, "La": 3.34, "Nb": 6.69, "O": 66.56, "Y": 4.01}, "method": "The learned potential PET-MAD-S 1.6 cooled 6 melts of about 100 atoms (starting temperature 4100 to 4500 K) at 91 to 98 K/ps, with its pressure corrected to DFT's, to 45% of their starting temperature, and then to 300 K in a few ps. r²SCAN+rVV10 then relaxed each glass's atoms and volume at 0 K. Springs kept the hot anions from pairing. So fast a quench leaves more disorder than a real glass has, and the composition may really crystallise or unmix. VASP then calculated the cells in r²SCAN+rVV10 at one k-point, without spin. A cell counts as relaxed if no force is over 0.15 eV/Å. A learned potential proposes how the ions follow a strain or a field, and directions in which it slides are pinned. That can leave one cell's modulus a fifth too high. The moduli are Voigt's averages, an upper bound. Neighbours are counted within 1.32 times the cation's usual distance to its three nearest anions, and their means are over the cations. The mean bond length averages each kind of bond's median. The formation energy is from the elements' crystals and molecules, whose runs had their own cutoff and k-meshes, with no correction. The electrons' responses are plain r²SCAN's. The spectrum is of independent electrons on a finer mesh, with the empty bands raised by HSE06's shift. Tauc's line is fitted where α is 30,000 to 200,000 per cm, and no gap is given where it ends well below the cells' lowest transitions. The index is at 633 nm, from ε∞ in a finite field, with that spectrum's dispersion.", "check_against_measurements": {"summary": "Against measurements on dense films and bulk glasses of oxides and oxynitrides, this method's mean error, and its root-mean-square error in a change, were: density 1% low and 5% (45 cases); Young's modulus 18% low and 21% (29 cases); index 1% high and 3% (34 cases); dielectric constant κ 3% low and 37% (76 cases); Tauc gap 13% low and 23% (31 cases, and 1 with no value). Over amorphous materials of all sorts, they were 1% high and 2% for 50 bond lengths, and 1% high and 13% for 53 coordination numbers. No formation energy or thermal conductivity was compared.", "properties": {"density": {"bar": "met", "least_change_taken_as_resolved": "12%"}, "Young's modulus": {"bar": "missed, with an error in a change of 21% (23% among films), against a bar of 11% and 64% for predicting no change", "least_change_taken_as_resolved": "26%"}, "refractive index": {"bar": "missed, with an error in a change of 4.1% among films, against a bar of 3.5% and 19% for predicting no change", "least_change_taken_as_resolved": "7%"}, "dielectric constant κ": {"bar": "missed, with an error in a change of 37% (45% among films), against a bar of 15% and 90% for predicting no change", "least_change_taken_as_resolved": "57%"}, "Tauc gap": {"bar": "missed, with an error in a change of 23%, against a bar of 9% and 39% for predicting no change", "least_change_taken_as_resolved": "26%"}, "mean bond length": {"bar": "missed, with an error in a change of 2.7% among films, against a bar of 2% and 22% for predicting no change", "least_change_taken_as_resolved": "4%"}, "mean coordination number": {"bar": "missed, with an error in a change of 13% (15% among films), against a bar of 10% and 69% for predicting no change", "least_change_taken_as_resolved": "17%"}}}, "density_g_per_cm3": {"mean": 7.603, "standard_error": 0.088, "cells": 6}, "youngs_modulus_gpa": {"mean": 117.154, "standard_error": 7.689, "cells": 6}, "refractive_index": {"mean": 2.123, "standard_error": 0.01, "cells": 4}, "static_dielectric_constant": {"mean": 21.217, "standard_error": 0.533, "cells": 4}, "tauc_gap_ev": {"mean": 4.354, "standard_error": 0.068, "cells": 4}, "mean_coordination": {"mean": 6.45, "standard_error": 0.063, "cells": 6}, "mean_bond_length_angstrom": {"mean": 2.157, "standard_error": 0.005, "cells": 6}, "formation_energy_ev_per_atom": {"mean": -3.577, "standard_error": 0.004, "cells": 6}, "reuss_lower_bound_on_youngs_modulus_gpa": 104.124, "neighbours": {"Hf": {"O": {"number": 6.371, "median_distance_angstrom": 2.102}}, "La": {"O": {"number": 7.8, "median_distance_angstrom": 2.528}}, "Nb": {"O": {"number": 5.775, "median_distance_angstrom": 1.976}}, "O": {"Hf": {"number": 1.857, "median_distance_angstrom": 2.102}, "La": {"number": 0.392, "median_distance_angstrom": 2.528}, "Nb": {"number": 0.58, "median_distance_angstrom": 1.976}, "Y": {"number": 0.412, "median_distance_angstrom": 2.303}}, "Y": {"O": {"number": 6.833, "median_distance_angstrom": 2.303}}}, "spectrum": {"note": "Near and below the gap it includes the defect states that so fast a quench leaves.", "photon_energy_ev": [3.4, 3.9, 4.4, 4.9, 5.4, 5.9, 6.4, 6.9, 7.4], "epsilon_2": [0.0, 0.0, 0.018, 0.257, 1.03, 1.787, 2.525, 3.429, 4.345]}, "notes_on_the_results": {"remarks": ["HSE06's highest filled and lowest empty levels at Γ, which may be a defect's, lie 4.21, 4.25, 4.25, 4.64 eV apart in the cells. It puts the six levels on each side of the gap 1.11 eV further apart, on average, than r²SCAN does.", "Tauc's line is fitted to the cells' mean r²SCAN spectrum of independent electrons, raised by that much, where α is 30,000 to 200,000 cm⁻¹. α first reaches 10,000 cm⁻¹ at 4.70 eV and 100,000 cm⁻¹ at 5.35 eV.", "The cells' own indices are 2.151, 2.112, 2.109, 2.119, and those cells' mean density is 7.711 g/cm³."]}, "run_times": ["melt and quench on the learned potential PET-MAD-S 1.6 (with VASP's single points, to correct its pressure), 6 runs (98 to 102 atoms): 9,888 to 12,669 s each on 4 vCPUs (AMD EPYC).", "r²SCAN+rVV10 relaxation in VASP, 6 runs (98 to 102 atoms): 501 to 990 s each on 16 vCPUs (AMD EPYC, Intel Xeon).", "r²SCAN response to a field in VASP, 4 runs (98 to 102 atoms): 2,130 to 3,770 s each on 16 vCPUs (AMD EPYC, Intel Xeon).", "r²SCAN+rVV10 force constants in VASP, 4 runs (98 to 102 atoms): 706 to 1,027 s each on 16 vCPUs (AMD EPYC, Intel Xeon).", "r²SCAN+rVV10 elastic constants in VASP, 6 runs (98 to 102 atoms): 1,049 to 4,305 s each on 16 vCPUs (AMD EPYC, Intel Xeon).", "HSE06 levels in VASP, 4 runs (98 to 102 atoms): 211 to 419 s each on 16 vCPUs (AMD EPYC, Intel Xeon).", "r²SCAN optical spectrum in VASP, 4 runs (98 to 102 atoms): 816 to 1,978 s each on 16 vCPUs (AMD EPYC, Intel Xeon)."]}